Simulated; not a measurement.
{"formula": "RbAu(SO4)2", "space_group": "P-1", "property": "lattice thermal conductivity", "of": {"temperature_K": 600}, "method": {"name": "the phonons' Boltzmann equation with three-phonon, four-phonon and isotope scattering, and wave-like tunnelling between branches, on forces from r²SCAN", "program": "The DFT code, phono3py 4.13 and FourPhonon 1.3, with our own scripts for the force constants", "known_error": "In our tests near 300 K, some in PBEsol, crystals that were too anharmonic for this method or had imaginary modes came out at 0.3 to 4 times the measured value."}, "notes": ["Wavevectors q are in the reciprocal axes of the conventional cell.", "The values leave out spin–orbit coupling.", "The remaining notes are on the crystal's structure and ground state.", "In our tests on compounds of Rh, Ir, Pd, Pt or Au with oxygen or a halogen, the gap in r²SCAN was typically 30 to 50% narrower than HSE06's, which may itself be too wide."], "caution": "Some of these results are doubtful; see the notes after them.", "structure": {"cell": {"a": 4.221, "b": 5.041, "c": 8.89, "alpha": 78.09, "beta": 89.04, "gamma": 74.19}, "sites": [["Rb", "1a", 0, 0, 0], ["Au", "1g", 0, 0.5, 0.5], ["S", "2i", 0.456, 0.614, 0.7363], ["O", "2i", 0.2162, 0.7369, 0.5951], ["O", "2i", 0.2474, 0.6015, 0.313], ["O", "2i", 0.3226, 0.4498, 0.8604], ["O", "2i", 0.4558, 0.1469, 0.2309]], "relaxed_in": "r²SCAN", "starting_structure": "a measured one from the Crystallography Open Database"}, "values": {"conductivity_W_per_m_K": null}, "ground_state": {"method": "r²SCAN", "program": "dft", "energy_above_hull_meV_per_atom": 0, "magnetic_order": "none"}, "notes_on_the_results": {"notes": ["The conductivity isn't settled, since the calculation gives its phonons a mean width of 9.1% of their frequencies, which is too wide for the method, whose limit is 8%. That width may be the method's error, since the crystal has stiff bonds, with phonons up to 1323 cm⁻¹, and where such bonds swing, as in a molecular ion, this method can overstate four-phonon scattering. Without four-phonon scattering, whose calculated rates are unsure once they are so high, the mean width would be 4.0%. The fitted force constants give no imaginary phonon.", "The solution itself came to 0.81 W/(m K), as a mean over directions. That and the figures below may be far off, and count as no values. In our tests, crystals that were too anharmonic mostly came out at 0.4 to 0.9 times their measured conductivities, but CuI at 4 times. The force constants were fitted to the forces in 142 randomly displaced supercells, with Born charges found by perturbation theory with r²SCAN.", "By direction, the solution came to 1.27 W/(m K) along a, 0.58 along b and 0.71 along c, and its principal values are 0.42, 0.72 and 1.28. The lowest lies 11° from the normal to a and c.", "The heat capacity is 2.41 MJ/(m³ K). In displacements as large as classical thermal motion's, the cubic forces are 19% of the harmonic ones. The strongest bonds set that figure, which says little of a loosely held atom. Over all the modes, most of which carry little heat, the phonons' widths are on average 9.1% of their frequencies, and would be 4.0% without four-phonon scattering. Four-phonon collisions make 34% of the scattering of those that carry the heat.", "Half of the heat is carried by phonons below 57 cm⁻¹, and nine tenths below 592, in a spectrum that reaches 1323 and whose widest gap runs from 987 to 1150. Half is carried by free paths of over 1.1 nm, in modes that hold 4.6% of the heat capacity. Half is carried by phonons that are faster than 1.7 km/s, and half by those that live longer than 0.83 ps. These medians follow whichever modes still carry the heat, so more scattering can raise them. Those figures are of the mean over directions. In the worst one, half of the heat is carried by modes that hold 0.60% of the heat capacity, and the carriers' velocities have a median component that way of 1.0 km/s, and their lifetimes a median of 1.8 ps. In the best, those are 5.2%, 1.5 km/s and 0.59 ps.", "By frequency, in steps of 100 cm⁻¹ from zero, the shares of the heat are 60, 12, 7, 3, 4, 5, 4, 0 and 1%, with 4% above 900. By branch, counted from the lowest at each wavevector, the first 6 carry 14, 18, 18, 3, 4 and 1%, and the other 30 together 42%.", "These are the 8 modes with the largest shares of the heat on this mesh of 715 wavevectors, each with its number of equivalent wavevectors, its frequency, speed and lifetime, and their joint share: branch 3 at q = (1/13, 0, 0), ×2, 21 cm⁻¹, 3.3 km/s, 7.4 ps, 2.0%; branch 3 at q = (0, 1/11, 0), ×2, 16 cm⁻¹, 2.6 km/s, 11 ps, 1.9%; branch 3 at q = (1/13, 1/11, 0), ×2, 23 cm⁻¹, 3.1 km/s, 4.8 ps, 1.2%; branch 2 at q = (0, 1/11, 0), ×2, 10 cm⁻¹, 1.8 km/s, 12 ps, 1.0%; branch 2 at q = (1/13, 0, 1/5), ×2, 17 cm⁻¹, 2.0 km/s, 8.8 ps, 0.9%; branch 1 at q = (0, 1/11, 1/5), ×2, 14 cm⁻¹, 1.7 km/s, 9.6 ps, 0.8%; branch 3 at q = (0, 0, 1/5), ×2, 24 cm⁻¹, 3.0 km/s, 2.5 ps, 0.7%; branch 2 at q = (1/13, 1/11, 1/5), ×2, 21 cm⁻¹, 2.2 km/s, 5.3 ps, 0.7%. The modes nearest Γ also stand for the longer waves that the mesh misses, so their shares, and those of the lowest frequencies, depend on the mesh. The four-phonon rates are sampled at random, so the lifetime and share of a mode that is scattered mostly that way can be far off.", "It would be 44% higher without four-phonon scattering, the same with one isotope of each element, and 1% lower by relaxation times, which treat every collision as resisting the flow. Tunnelling between modes gives 47% of it, or 0.38 W/(m K), which is left out of the shares of the heat above. Our own correction for the longest sound waves, which phono3py's mesh samples poorly, gives 4% of the conductivity. In grains of 100 nm, whose walls scatter every phonon, it is 0.79 W/(m K), or 98% as much. That includes 0.38 W/(m K) of tunnelling, which was calculated again with the walls' scattering added to the modes' widths. Of the heat in those grains, tunnelling aside, half is carried below 61 cm⁻¹ and nine tenths below 594, and the lowest three branches carry 48%. With tunnelling, the conductivity within such a grain is 1.24 W/(m K) along a, 0.56 along b and 0.70 along c. Tunnelling isn't calculated again for the mean values without four-phonon scattering and with one isotope of each element, but is held at 0.38 W/(m K).", "By the fitted force constants, the lowest optical mode at Γ is 53 cm⁻¹, with 77% of its kinetic energy on Rb and 14% on Au; and the lowest mode of the waves that double the cell, at q = (0, 0, 1/2), is 26 cm⁻¹, with 59% of its kinetic energy on Au, 28% on O and 13% on S. Under 40 cm⁻¹ the fit can be off by tens of cm⁻¹, and can hide a weak instability. A mode can be low because its atoms are heavy, so these shares needn't show which atom is held most loosely.", "At 600 K its phonons are strongly damped. Heat then also shifts their frequencies, which is left out, and can change the value by a third or more. The widths and the four-phonon share may be too high, and the conductivity too low, since the crystal has stiff bonds, with phonons up to 1323 cm⁻¹, and where such bonds swing, as in a molecular ion, this method can overstate four-phonon scattering.", "Its harmonic spectrum, by frozen waves, leaves it unsettled whether any mode is imaginary."]}, "run_times": {"this_property": ["Drawing of randomly displaced supercells: 3 s on 4 vCPUs (AMD EPYC).", "r²SCAN single point, 74 runs: from 12 s (36 atoms, 6 k-points) to 25 s (48 atoms, 6 k-points) on 4 vCPUs (AMD EPYC), summing to 23 min.", "r²SCAN single point, 72 runs: from 6 s (60 atoms, 6 k-points) to 13 s (60 atoms, 2×2×2 k-mesh) on 16 vCPUs (AMD EPYC), summing to 11 min.", "r²SCAN DFPT permittivity and Born charges with their ground state (12 atoms, 100 k-points, further k-points of its own for the field's response): 26 s on 16 vCPUs (AMD EPYC).", "phono3py and FourPhonon, phonon Boltzmann transport with three-phonon scattering and randomly sampled four-phonon processes, after a fit of force constants to given forces (12 atoms, 715 three-phonon q-points): 11 min on 16 vCPUs (AMD EPYC).", "Together these used 7.5 vCPU-hours."]}}